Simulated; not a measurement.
{"formula": "AuSnGeAs", "space_group": "R3m", "property": "plasma frequency and Fermi velocity", "method": {"name": "r²SCAN+rVV10", "program": "The DFT code and BoltzTraP2 26.3.1", "known_error": "In our tests on 28 metals, its plasma frequencies missed the measured ones by 13% in the median and were mostly too high, most of all in the magnets Fe and FeSn, at 1.7 and 2.6 times the measured."}, "notes": ["BoltzTraP2 interpolated the bands from 1514 irreducible k-points. The sums over the Fermi surface are at 300 K, without spin–orbit coupling. The plasma frequency is Drude's, unscreened. All electrons are taken to have one mean free path λ, which isn't calculated. Correlations that make electrons heavier are left out."], "structure": {"cell": {"a": 3.855, "c": 23.494}, "sites": [["Au", "3a", 0, 0, 0], ["Sn", "3a", 0, 0, 0.3967], ["Ge", "3a", 0, 0, 0.8955], ["As", "3a", 0, 0, 0.5139]], "relaxed_in": "r²SCAN+rVV10", "starting_structure": "a calculated one from the Alexandria database"}, "values": {"plasma_frequency_eV": 4.87, "rms_fermi_velocity_1e5_m_per_s": 8.14, "resistivity_times_mean_free_path_1e-16_ohm_m2": 18.1, "lowest_plasma_frequency_eV": 4.5, "highest_plasma_frequency_eV": 5.05, "resistivity_times_mean_free_path_along_best_axis_1e-16_ohm_m2": 17.7, "resistivity_times_mean_free_path_along_worst_axis_1e-16_ohm_m2": 18.7}, "ground_state": {"method": "r²SCAN+rVV10", "program": "dft", "energy_above_hull_meV_per_atom": 126, "magnetic_order": "none"}, "notes_on_the_results": {"notes": ["The plasma frequency is 5.05 eV in the ab plane and 4.50 along c, with a root mean square of 4.87. On their own k-mesh, these sums have 0.35 states per eV and atom at the Fermi level.", "The resistivity times λ is 17.7 × 10⁻¹⁶ Ω m² in the ab plane and 18.7 along c, with a harmonic mean of 18.1.", "The remaining notes are on the crystal's structure and ground state.", "The crystal's relaxation began in space group Cm with 4 atoms in the primitive cell, and ended within 0.03 Å of the higher symmetry of space group R3m."]}, "run_times": {"this_property": ["r²SCAN+rVV10 single point with band energies (4 atoms, 500 k-points, bands at 199 k-points): 23 s on 4 vCPUs (AMD EPYC).", "r²SCAN+rVV10 single point with band energies, 4 runs (4 atoms, 500 k-points): from 10 s (bands at 540 k-points) to 13 s (bands at 1,514 k-points) on 16 vCPUs (AMD EPYC), summing to 44 s.", "BoltzTraP2, band interpolation and Boltzmann transport, 3 runs (4 atoms, 2 bands): from 5 s (199 irreducible k-points) to 13 s (1,514 irreducible k-points) on 4 vCPUs (AMD EPYC), summing to 24 s.", "Together these used 15 vCPU-minutes."]}}